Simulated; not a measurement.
{"molecule": "SiI(NMe2)2", "what": "The cross section and rate for the ionisation of bis(dimethylamido)iodosilicon by electrons, with its polarisability, in the gas", "formula": "C4H12IN2Si", "ligands": {"NMe2": "dimethylamido"}, "about": "Each species is calculated as one molecule in vacuum, in its lowest form found. Molecules are chosen to fill series, and some have never been made.", "series": ["The ions of Si(NMe2)2X, in the gas", "The ions of SiIX2, in the gas", "The ions of SiI₃₋ₙ(NMe2)ₙ, in the gas", "The ions of SiI(NMe2)ₙ, in the gas"], "method": {"structure": "The lowest form found of the neutral, a doublet, from starts that the learned potential OrbMol-v2 proposed. It was relaxed in ωB97X-D3(BJ), in PySCF.", "cross_section": "The binary-encounter-Bethe (BEB) model of Kim and Rudd (Phys. Rev. A 50, 3954), a formula with no fitted constant, on the binding and kinetic energies of Hartree–Fock orbitals from PySCF 2.15.1. Those are in def2-TZVP. The level with the largest share (92%) of the orbital that ωB97X-D3(BJ)'s ion lacks is moved to ωB97M-V's vertical ionisation energy, as is any that lies above that, and the others keep Hartree–Fock's energies, which are often too deep. The rates depend strongly on those levels, so they're rougher than the peak. It's the total over all the ions that a collision gives, but leaves out excitation followed by autoionisation. Orbitals of like energies are listed together. Atoms beyond Ne have that basis uncontracted, and SBKJC core potentials, after Huo and Kim (Chem. Phys. Lett. 319, 576). Ionisation from those cores is left out.", "on_G₀W₀'s_levels": "The same sum, on ωB97X-D3(BJ)'s orbitals in that basis, with their binding energies from PySCF's G₀W₀ (density-fitted, by analytic continuation), and with no level moved. Each estimates a band of the photoelectron spectrum, without spin–orbit coupling, though beyond about 20 eV a real band often breaks up into satellites. Levels that DFT puts deeper than 40 eV only keep DFT's energies, and are marked so. A level's make-up is Löwdin's, in the free atoms' orbitals. Each spin has levels of its own, which only roughly stand for the ion's multiplets.", "dipole_and_polarisability": "ωB97M-V without its VV10 term, in PySCF, with all electrons in x2c-TZVPPall and diffuse functions. The polarisability is the electronic part alone, from the dipole in small static fields."}, "checks_against_measurements": ["On 13 measured peak cross sections of main-group molecules (etchants, CO2 and halides of Si, Ga, Ge and Sn), BEB on Hartree–Fock's levels is off by a mean of 1.54 Å² (20.6%), and it misses the limits that were set beforehand (20% in values, 50% in their differences, and 85% of those with the right sign). Its mean signed error is -9.8%, and its largest is 3.71 Å². Its differences between related molecules are 38% off, and 10 of the 11 that are clearly not zero have the right sign. On those 13, BEB on G₀W₀'s levels is off by 22.7%, and misses the limits too. On 7 more (alcohols, oxides of nitrogen and C2H2), which are too few to judge, the two are off by 12.5% and 20.6%, or 16.1% and 19.5% with a rough value for SiMe4.", "The rates, and the cross sections away from the peak, aren't checked.", "On 240 measured photoelectron bands up to 20 eV, of 50 small closed-shell molecules with no metal (matched in order), G₀W₀ is off by a mean of 0.24 eV (1.6%) and at most 1.0 eV, which passes the limit of 3% that was set beforehand. On 58 measured first bands of closed shells, many with heavy atoms, G₀W₀ is off by a mean of 0.15 eV (1.3%) and at most 0.5 eV, which passes the limit of 3% that was set beforehand. Radicals' aren't checked.", "On 16 measured polarisabilities (of hydrides, halides, three metallocenes and OsO4), ωB97M-V is off by a mean of 0.31 Å³ (3.6%), which passes the limit of 6% that was set beforehand, as do its trends. It had no case like this one, so this counts as unchecked."], "vertical_ionisation_energy_eV": {"ωB97M-V": 6.93, "PBE0-D3(BJ)": 6.98, "r²SCAN-D4": 6.92, "B2GP-PLYP-D3(BJ)": 6.87, "CCSD(T)": 6.88}, "Hartree–Fock_orbitals_[binding_eV,kinetic_eV,electrons]": [[8.2, 24.2, 1, "moved to the ionisation energy"], [9.5, 23.4, 1], [9.5, 26.2, 2], [9.8, 18.1, 1], [10.0, 24.8, 1], [10.4, 28.7, 2], [11.5, 27.5, 1], [12.1, 21.1, 1], [12.7, 23.1, 1], [13.6, 37.0, 2], [14.2, 33.3, 4], [14.9, 27.5, 5], [15.2, 25.2, 1], [16.3, 34.3, 2], [16.7, 32.8, 2], [17.2, 27.3, 4], [17.7, 28.9, 2], [19.0, 29.6, 2], [23.0, 39.0, 2], [23.5, 24.4, 2], [24.2, 21.9, 1], [24.5, 19.7, 1], [26.1, 36.7, 4], [32.7, 46.6, 3], [33.2, 45.4, 1], [306.3, 436.0, 8], [423.2, 601.8, 4]], "BEB_cross_section_Å²": {"8 eV": 0.204, "10 eV": 0.709, "12 eV": 2.12, "15 eV": 4.59, "20 eV": 9.59, "30 eV": 16.8, "50 eV": 22.4, "70 eV": 23.3, "100 eV": 22.3, "200 eV": 17.3, "500 eV": 9.97, "1000 eV": 5.99}, "its_peak": {"eV": 69, "Å²": 23.3}, "BEB_rate_coefficient_for_Maxwellian_electrons_m³_per_s": {"kT = 2 eV": {"value": 1.2e-15, "with_the_methods'_highest_and_lowest_ionisation_energies": [1.2e-15, 1.2e-15]}, "kT = 3 eV": {"value": 7.1e-15, "with_the_methods'_highest_and_lowest_ionisation_energies": [7e-15, 7.2e-15]}, "kT = 5 eV": {"value": 3.8e-14, "with_the_methods'_highest_and_lowest_ionisation_energies": [3.8e-14, 3.8e-14]}, "kT = 10 eV": {"value": 1.8e-13, "with_the_methods'_highest_and_lowest_ionisation_energies": [1.8e-13, 1.8e-13]}}, "on_G₀W₀'s_levels": {"G₀W₀_levels_[binding_eV,kinetic_eV,electrons,make-up]": [[7.3, 25.9, 1, "30% Si 3p, 22% I 5p"], [8.7, 37.6, 2, "60% N 2p, 20% I 5p"], [8.9, 28.8, 1, "44% I 5p, 38% N 2p"], [9.3, 24.6, 1, "62% I 5p, 26% N 2p"], [9.5, 17.4, 2, "82% I 5p"], [9.9, 21.2, 1, "51% I 5p, 21% N 2p"], [10.4, 23.8, 1, "29% I 5p, 25% Si 3p"], [11.4, 21.8, 1, "48% I 5p"], [11.8, 23.7, 1, "43% I 5p"], [12.6, 38.0, 2, "34% N 2p, 32% C 2p"], [13.3, 33.5, 4, "54% C 2p, 34% H 1s"], [14.1, 27.9, 5, "56% C 2p, 35% H 1s"], [14.2, 25.3, 1, "43% C 2p, 27% H 1s"], [15.2, 34.9, 2, "49% C 2p, 27% N 2p"], [15.5, 32.6, 2, "48% C 2p, 26% N 2p"], [15.8, 28.1, 4, "48% C 2p, 23% N 2p"], [16.3, 29.4, 2, "42% C 2p, 29% N 2p"], [17.3, 30.4, 2, "31% C 2p, 30% N 2p"], [20.5, 40.3, 2, "31% H 1s, 24% C 2s"], [20.8, 32.6, 2, "22% H 1s, 21% C 2s"], [20.9, 13.5, 2, "68% I 5s"], [23.1, 37.6, 4, "46% C 2s, 30% H 1s"], [27.8, 47.3, 3, "45% N 2s, 23% C 2s"], [28.2, 45.9, 1, "46% N 2s, 22% C 2s"], [280.3, 435.5, 8, "99% C 1s", "DFT's"], [392.2, 601.4, 4, "100% N 1s", "DFT's"]], "BEB_cross_section_Å²": {"8 eV": 0.104, "10 eV": 0.911, "12 eV": 2.65, "15 eV": 5.73, "20 eV": 11.6, "30 eV": 19.6, "50 eV": 25.5, "70 eV": 26.2, "100 eV": 24.9, "200 eV": 19.1, "500 eV": 10.9, "1000 eV": 6.55}, "its_peak": {"eV": 66, "Å²": 26.2}, "BEB_rate_coefficient_for_Maxwellian_electrons_m³_per_s": {"kT = 2 eV": 1.4e-15, "kT = 3 eV": 8.5e-15, "kT = 5 eV": 4.6e-14, "kT = 10 eV": 2.1e-13}, "agreement": "Its first level, at 7.34 eV, is 5% above ωB97M-V's vertical ionisation energy without its spin–orbit shift. Its peak is 13% above that on Hartree–Fock's levels, and its rate at kT = 3 eV is 20% above theirs."}, "in_ωB97M-V": {"dipole_moment_D": 2.92, "mean_polarisability_Å³": 20.5}, "atoms_in_ωB97X-D3(BJ)_Å": "Si 0.000 0.000 0.000; I -1.051 1.090 1.972; C -0.651 1.572 -2.164; N 0.370 1.151 -1.216; C 1.453 2.114 -1.071; H -0.222 1.683 -3.175; H -1.455 0.823 -2.217; H -1.103 2.540 -1.875; H 1.068 3.105 -0.765; H 2.166 1.778 -0.306; H 1.998 2.238 -2.024; C 1.666 -1.362 1.805; N 1.473 -0.721 0.514; C 2.532 -1.035 -0.436; H 0.838 -1.123 2.485; H 1.730 -2.461 1.704; H 2.602 -1.007 2.272; H 2.643 -2.127 -0.565; H 2.313 -0.592 -1.417; H 3.499 -0.635 -0.082", "run_times": ["ωB97X-D3(BJ) relaxations of a neutral species, with its vibrations, and its single points in four functionals and with spin–orbit coupling, and its ions at that structure, its Hartree–Fock orbitals and its dipole in small fields, in PySCF (20 atoms): 1,611 s on 8 vCPUs (AMD EPYC).", "ωB97X-D3(BJ) single points of a neutral and its cation, with the neutral's Hartree–Fock orbitals and G0W0 levels, in PySCF (20 atoms): 280 s on 8 vCPUs (AMD EPYC)."]}